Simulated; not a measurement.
{"formula": "Al2CO", "space_group": "P-4m2", "property": "orbital make-up of the electronic states", "method": {"name": "r²SCAN, with Löwdin's projections of the states", "program": "our DFT code", "known_error": "In our tests on 61 crystals, our DFT code and VASP agreed within 0.05 eV on a centre and 1 point on a share nine times in ten, but another choice of orbitals often changes a share by 10 to 60% of itself, and typically moves a centre by 0.1 eV, or by 0.3 for an early metal's d and 0.7 for a metal's p."}, "notes": ["Our DFT code projects the states on free atoms' orbitals, made orthogonal by Löwdin's method, and our own script averages over energy, so counts and shares are approximate.", "A shell's centre is the mean energy of the middle 80% of its filled states, over all its element's atoms, and its marks are the means around their 10% and 90% points. Its count includes its share of the bonds, so a formally empty shell has one too.", "Energies are from the valence-band top, and states are counted down to −12 eV. A shell may have gaps between its marks, so its centre is a mean and needn't be a level. Weight in a distant band can pull a mark far out, and the centre too.", "The shares of the highest filled and the lowest empty state are means over any states that are degenerate with them. Those within 0.3 eV can differ, since a flatter band nearby can outweigh that state.", "The rest of the states lies in shells that aren't named, such as most elements' outer s, or in no orbital, as between the atoms.", "The remaining notes are on the crystal's structure and ground state.", "The gap in r²SCAN is typically 20 to 30% too narrow, by our tests."], "caution": "Some of these results are doubtful; see the notes after them.", "structure": {"cell": {"a": 3.274, "c": 4.141}, "sites": [["Al", "2g", 0, 0.5, 0.2393], ["C", "1a", 0, 0, 0], ["O", "1c", 0.5, 0.5, 0.5]], "relaxed_in": "r²SCAN", "starting_structure": "a calculated one from the Open Quantum Materials Database"}, "values": {"filled_shells": {"Al 3p": {"electrons_per_atom": 1.2, "centre_eV": -5.62, "lower_mark_eV": -11.1, "upper_mark_eV": -1.1}, "C 2p": {"electrons_per_atom": 4.0, "centre_eV": -1.9, "lower_mark_eV": -4.6, "upper_mark_eV": -0.5}, "O 2p": {"electrons_per_atom": 5.1, "centre_eV": -5.94, "lower_mark_eV": -7.2, "upper_mark_eV": -3.0}}, "shares_within_0.3_eV_of_the_valence_band_top_percent": {"C 2p": 81, "Al 3p": 15, "O 2p": 1, "the rest": 2}, "shares_within_0.3_eV_of_the_conduction_band_bottom_percent": {"Al 3p": 66, "C 2p": 2, "O 2p": 1, "the rest": 31}, "shares_of_the_highest_filled_state_percent": {"C 2p": 86, "Al 3p": 12, "the rest": 2}, "shares_of_the_lowest_empty_state_percent": {"Al 3p": 67, "the rest": 33}}, "ground_state": {"method": "r²SCAN", "program": "our DFT code", "energy_above_hull_meV_per_atom": 100, "magnetic_order": "none"}, "notes_on_the_results": {"notes": ["What a shell has below the lowest energy that is counted, as in the 2s bands of N, O and F, is left out, so its count can be short. That limit may run through a band here, so the marks and centres of Al 3p may depend on it.", "The remaining notes are on the crystal's structure and ground state.", "Another structure of this formula, one from the Materials Project in space group Pna2_1, lies 19 meV per atom below the crystal."]}, "run_times": {"this_property": ["Our DFT code, r²SCAN single point with density of states (4 atoms, 384 k-points, 4,046-point k-mesh for the density of states): 11 s on 4 vCPUs (AMD EPYC)."]}}